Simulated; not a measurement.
{"formula": "Nb6PtSn", "space_group": "Pm-3", "property": "optical response and colour of a metal", "method": {"name": "r²SCAN", "program": "dft", "known_error": "In our tests on 21 metals, its reflectance near 633 nm missed the measured one by 4 percentage points in the median, but by 19 to 28 in copper, TiN and AuAl₂, and in an earlier test by 38 in VN."}, "notes": ["The spectrum is that of independent particles, without local fields or spin–orbit coupling. The free electrons' damping isn't calculated, but taken as 0.1 eV. The transitions between bands are smeared by 0.1 eV, and their lifetimes, which would smooth peaks and dips, are left out.", "A reflectance is a flat surface's at normal incidence, and the colour is that of its mirror reflection in daylight. They and ε are means over polarisations. The film is free-standing and has that mean ε, and the sunlight is AM1.5G. The sphere is far smaller than the wavelength, and a value for a range is a mean over photon energy.", "These are the figures of the magnetic order that is given, and can change much with that order. The plasma energy and colour can be far off if the moments are false.", "The lowest plasmon is taken as the first energy at which ε₁ rises through zero with an ε₂ under 2, or under 5 if that zero is sharp. The strongest peak of energy loss can lie far higher. Over 8 eV ε₁ often grazes zero, so the plasmon can be many eV wide, and another zero could have counted. Its energy hasn't been tested against measurement."], "caution": "The crystal's structure or ground state is in some doubt; see the notes after the results.", "values": {"unscreened_plasma_energy_of_free_electrons_eV": 3.04, "lowest_plasmon_eV": 20.02, "interband_onset_eV": null, "reflectance_percent": {"450 nm": 61, "550 nm": 64, "633 nm": 66, "650 nm": 66}, "permittivity_at_633_nm": {"ε1": -6.8, "ε2": 35}, "interband_ε2": {"0.5 eV": 100, "0.75 eV": 49, "1 eV": 57, "1.25 eV": 58, "1.5 eV": 48, "2 eV": 34, "3 eV": 18, "5 eV": 9.3}, "plasmonic_quality_−ε1/ε2_at_633_nm": 0.2, "colour_CIELAB": {"L*": 84, "a*": 0, "b*": 3, "C*": 3}, "sunlight_absorbed_by_an_opaque_piece_percent": 34, "daylight_through_a_10_nm_film_percent": 14, "absorption_of_a_small_sphere_in_water_um2_per_um3": {"400 to 700 nm": 11, "700 to 1350 nm": 2.8}, "mean_interband_ε2_from_800_to_2500_nm": 58}, "structure": {"cell": {"a": 5.235}, "sites": [["Nb", "6f", 0.2436, 0, 0.5], ["Pt", "1a", 0, 0, 0], ["Sn", "1b", 0.5, 0.5, 0.5]], "relaxed_in": "r²SCAN", "starting_structure": "a calculated one from the Open Quantum Materials Database"}, "ground_state": {"method": "r²SCAN", "program": "dft", "energy_above_hull_meV_per_atom": 41, "magnetic_order": "ferromagnetic", "kind_of_order_is_decided_in_this_method": false}, "notes_on_the_results": {"notes": ["The mean ε₁ first rises through zero at 0.75 eV, but with an ε₂ of 51 that is too damped to count as a plasmon. The lowest zero that is sharp, or has little loss, is the plasmon at 20.02 eV.", "Up to 8 eV, the mean ε₂ of the transitions between bands has a local peak of 11 at 5.9 eV. It is already over 1 at 0.3 eV, the lowest energy that is looked at, so no onset is given. A clear window, in which it stays under 1 just above the plasmon, is looked for only where the plasmon lies under 5 eV.", "The absorption of a small sphere of it in water has no strong, clear peak between 0.5 and 5 eV, but rises to 57 μm² per μm³ by 5 eV. The sphere's plasmon needs ε₁ near −3.5 and a small ε₂.", "The remaining notes are on the crystal's structure and ground state.", "The magnetic order is undecided, since the lowest states are too close to rank with confidence. DFT often gives a metal weak moments that the real one lacks, so this one's may not be real."]}, "run_times": {"this_property": ["r²SCAN single point with independent-particle optics (8 atoms, 686 k-points, 136 bands, k·p interpolation between the k-points, spin-polarised): 99 s on 4 vCPUs (AMD EPYC)."]}}